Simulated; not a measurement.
{"formula": "La4RhTe3", "space_group": "P2/c", "property": "relaxed structure and formation energy", "method": {"name": "r²SCAN+rVV10", "program": "dft", "known_error": "On compounds with a large volume per atom in our tests, it missed measured formation enthalpies by 0.06 eV per atom and volumes by 1.7% on average. Its competing phases and elements may have used any of our builds. Put on one zero, their energies agreed within 0.13 meV per atom in nine of ten, but about one magnetic run in fifty ended in another state."}, "notes": ["A learned potential took the relaxation's first steps, and DFT finished it. No distortion of lower symmetry was looked for, except any that an order of spins or orbitals brings, so the crystal may be unstable against one.", "The values with spin–orbit coupling rest on a further run, with no atom moved and the spins started along c. All the others leave it out.", "The hull is built from a list of measured and predicted phases of these elements, in the same method. Most of those were relaxed by a learned potential and then loosely by DFT, which in a few left the potential's cell as it was.", "In our tests the cohesive energies of 22 transition metals missed by 0.4 eV per atom on average, and a compound carries its elements' errors in proportion.", "The states at the Fermi level are averaged over about 0.1 eV.", "A label such as La1 counts that element's sites, in the structure's order.", "The formation energy is relative to double hcp La, fcc Rh and trigonal Te.", "Our list of phases has no other structure of this formula, so none was compared."], "caution": "Some of these results are doubtful; see the notes after them.", "structure": {"cell": {"a": 7.963, "b": 9.107, "c": 7.618, "beta": 108.92}, "sites": [["La", "4g", 0.2114, 0.1124, 0.0163], ["La", "4g", 0.2351, 0.3509, 0.4809], ["Rh", "2e", 0, 0.125, 0.25], ["Te", "2e", 0, 0.6198, 0.25], ["Te", "2f", 0.5, 0.3827, 0.25], ["Te", "2f", 0.5, 0.8775, 0.25]], "relaxed_in": "r²SCAN+rVV10", "before_relaxation": {"source": "a calculated one from the Alexandria database", "space_group": "P2/c", "cell": {"a": 8.015, "b": 9.089, "c": 7.633, "beta": 109.28}, "sites": [["La", "4g", 0.2168, 0.1121, 0.0085], ["La", "4g", 0.2342, 0.3522, 0.4797], ["Rh", "2e", 0, 0.1229, 0.25], ["Te", "2e", 0, 0.6209, 0.25], ["Te", "2f", 0.5, 0.3821, 0.25], ["Te", "2f", 0.5, 0.8768, 0.25]]}}, "values": {"formation_energy_eV_per_atom": -1.545, "energy_above_hull_meV_per_atom": 31, "cohesive_energy_eV_per_atom": 5.33, "band_gap_eV": 0.0, "states_at_fermi_level_per_eV_per_atom": 0.58, "unenhanced_sommerfeld_coefficient_mJ_per_K2_per_mol_of_atoms": 1.36, "density_g_per_cm3": 6.62, "volume_Å3_per_atom": 32.66, "magnetic_order": "ferromagnetic", "kind_of_order_is_decided_in_this_method": false, "net_moment_μB_per_formula_unit": 0.94, "formation_energy_with_spin_orbit_eV_per_atom": -1.54, "band_gap_with_spin_orbit_eV": 0.0, "states_at_fermi_level_with_spin_orbit_per_eV_per_atom": 0.58, "dimensions_of_bonding": 3, "is_polar": false, "nearest_neighbours_Å": {"La–Rh": 2.82, "La–Te": 3.17}, "neighbours": {"La1": "2 Rh at 2.82 and 3.07 Å, 4 Te at 3.22 to 3.53 Å and 1 La at 3.88 Å", "La2": "1 Rh at 2.95 Å and 5 Te at 3.17 to 3.43 Å", "Rh": "6 La (2 at 2.82, 2 at 2.95 and 2 at 3.07 Å) [octahedron, angles 82 to 94°]", "Te1": "6 La (2 at 3.20, 2 at 3.23 and 2 at 3.27 Å)", "Te2": "6 La (2 at 3.17, 2 at 3.43 and 2 at 3.44 Å)", "Te3": "6 La (2 at 3.19, 2 at 3.22 and 2 at 3.53 Å)"}, "lowest_mixture_of_other_formulas": [{"formula": "LaTe", "space_group": "Fm-3m", "share_of_atoms": 0.75, "formation_energy_eV_per_atom": -1.842, "structure_is_from": "the Materials Project"}, {"formula": "LaRh", "space_group": "P6_3/mmc", "share_of_atoms": 0.25, "formation_energy_eV_per_atom": -0.777, "structure_is_from": "Alexandria"}], "energy_above_that_mixture_meV_per_atom": 31}, "notes_on_the_results": {"notes": ["Through its 4 Te, La1 shares edges with 5 La, and corners with 10 La (La–Te–La 77 to 177°). Through its 5 Te, La2 shares edges with 8 La, and corners with 9 La (La–Te–La 77 to 174°). That count leaves out Rh.", "The magnetic order is undecided, since the lowest states are too close to rank with confidence. DFT often gives a metal weak moments that the real one lacks, so this one's may not be real."]}, "run_times": {"relaxation_and_ground_state": ["The learned potential PET-MAD, first guess at the structure, which DFT may not use (16 atoms): 14 s on 4 vCPUs (AMD EPYC).", "r²SCAN+rVV10 single point, 3 runs (16 atoms): from 3 s (20 k-points, spin-polarised) to 5 s (180 k-points, spin-polarised) on one H100 GPU, summing to 11 s.", "r²SCAN+rVV10 single point, 9 runs (16 atoms): from 25 s (60 k-points, light settings) to 9.6 min (60 k-points, spin-polarised, light settings) on 4 vCPUs, summing to 27 min.", "r²SCAN+rVV10 relaxation, 2 runs (16 atoms): 37 s (180 k-points, 5 steps) and 50 s (72 k-points, spin-polarised, 7 steps) on 16 vCPUs (AMD EPYC).", "r²SCAN+rVV10 relaxation (16 atoms, 72 k-points, 5 steps): 5 s on one H100 GPU.", "r²SCAN+rVV10 single point with band energies (16 atoms, 180 k-points, bands at 154 k-points, spin-polarised): 2.0 min on 16 vCPUs (AMD EPYC).", "r²SCAN+rVV10 single point with density of states (16 atoms, 40 k-points, 320-point k-mesh for the density of states, spin-polarised): 5 s on one H100 GPU.", "r²SCAN+rVV10+SOC single point with density of states (16 atoms, 40 k-points, 320-point k-mesh for the density of states): 10 s on one H100 GPU.", "Together these used 2.7 vCPU-hours and 31 s of an H100."]}}